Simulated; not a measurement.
{"formula": "La5In3", "space_group": "I4/mcm", "property": "magnetic moments under pressure", "method": {"name": "r²SCAN, from cells of slightly less and more volume with the shape and atoms relaxed, at 0 K", "program": "dft", "known_error": "In our tests of r²SCAN on three strongly magnetic metals, the net moment's fall with pressure was within 12% of the measured one in two of them, but three times too small in YFe₂, and in 29 crystals whose d ln m/d ln V was 1 or more, another meta-GGA found no magnetic order in half, and typically differed by a factor of two in the rest."}, "notes": ["The remaining notes are on the crystal's structure and ground state.", "r²SCAN can give a metal moments that are too large, or that the real one lacks, and can choose the wrong order."], "caution": "The crystal's structure or ground state is in some doubt; see the notes after the results.", "structure": {"cell": {"a": 12.976, "c": 6.306}, "sites": [["La", "4b", 0, 0.5, 0.25], ["La", "16k", 0.0869, 0.2195, 0], ["In", "4a", 0, 0, 0.25], ["In", "8h", 0.1601, 0.6601, 0]], "relaxed_in": "r²SCAN", "starting_structure": "a calculated one, made by putting other elements into a structure from the Materials Project or the Crystallography Open Database and relaxing it with the learned potential PET-OMat"}, "values": {"log_moment_slope_with_log_volume": 3.65, "hydrostatic_bulk_modulus_GPa": 39.1}, "ground_state": {"method": "r²SCAN", "program": "dft", "energy_above_hull_meV_per_atom": 0, "magnetic_order": "ferromagnetic"}, "notes_on_the_results": {"notes": ["With 2% less and more volume (steps of 0.02 in ln V), and the shape and atoms relaxed, in the same magnetic order, the pressure changes by +0.81 and −0.75 GPa, which is a bulk modulus of 39.1 GPa. Each 1% of volume changes a by 0.23% and c by 0.55%.", "The integral of the spin density's size, which is 0.19 μB per atom, changes by −8.78% when squeezed and by +5.82% when stretched, so d ln m/d ln V is 3.65. The net moment changes by −0.038 and +0.014 μB per formula unit.", "The remaining notes are on the crystal's structure and ground state.", "Learned potentials relaxed some other structures of this formula and put them higher, and DFT didn't calculate them, so one may still be lower."]}, "run_times": {"this_property": ["r²SCAN relaxation in a fixed cell, 7 runs (16 atoms, 160 k-points, spin-polarised): from 48 s to 2.8 min (both of those: 2 steps) on 16 vCPUs, summing to 11 min."]}}